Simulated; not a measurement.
{"material": "amorphous SiO₂/largely crystalline HfO₂ with an oxide layer of 50% Li and 50% Ta", "family": "dipole layers between amorphous silica and largely crystalline hafnia", "design": {"dopant": "Li", "codopant": "Ta", "share": 50}, "added_cations_1e14_per_cm2": {"Li": 3.63, "Ta": 3.63}, "method": "Learned potentials made this structure. NEP89 quenched the two films, and PET-MAD relaxed them, and then, with every mass set to 25 u, melted the middle of the stack at 5000 K, held it at 3200 K for 4.5 ps, cooled it to 1400 K in 9 ps and then to 100 K, and relaxed it. r²SCAN at 500 eV (PAW, Γ point, dipole correction) then relaxed it for up to 12 steps, towards 0.12 eV/Å. Atoms tagged 0 stayed where the potentials put them, and those tagged 2 moved as one body. The undoped stacks' and crystalline oxides' values were calculated beforehand in the DFT code, with the same PAW files. A threshold shift is the vacuum step of a blank, which is the same stack with a layer of HfO₂, less this stack's.", "check_against_measurements": "This method missed its check: for six elements, differences between mean shifts were 0.32 V off, where 0.25 was allowed and predicting no change gives 0.44. That supports a large change's direction, and not its size. The other quantities are unchecked. No measured shift was compared for Li.", "limits": "There is no silicon channel, gate metal or fixed charge, and the layer was put at the interface by hand. The potentials have no explicit long-range electrostatics. PET-MAD's energies favour large dipoles more than r²SCAN's do, so it probably exaggerates differences between layers. The slab's free faces can set its gap. The melt's height is fixed by an assumed volume for each oxide, which the added thickness mostly repeats.", "note": "This is one small glass. Its step scatters from glass to glass by 0.6 to 1.2 V, depending on the layer, so only the mean of many is a prediction. A state's shares are as the DFT code divides it among the atoms, and another division would give other shares.", "zero_of_the_shifts": "The blank only adds HfO₂ to HfO₂, which should shift nothing, yet its vacuum step lies 0.26 ± 0.05 V from that of the stack with no layer, for an unknown cause. So the zero of these shifts is unsure by about that much, and those from the blank were mostly more negative than the measured ones.", "threshold_shift_of_all_cells_V": {"mean": -0.584, "standard_error": 0.069, "cells": 128, "mean_from_the_stack_with_no_layer": -0.319}, "r2SCAN": {"vacuum_step_hafnia_less_silica_eV": -0.44, "slab_gap_eV": 4.089, "highest_filled_state_shares": {"Si": 0.0, "O": 0.95, "Hf": 0.05, "Ta": 0.0, "Li": 0.0}, "lowest_empty_state_shares": {"Si": 0.01, "O": 0.31, "Hf": 0.12, "Ta": 0.55, "Li": 0.01}, "threshold_shift_V": -0.801, "largest_force_left_eV_per_angstrom": 0.056, "dopants": {"Li": {"effective_coordination_number": 2.99, "oxygen_bond_angstrom": 1.975, "share_of_its_oxygens_on_Si": 0.83, "share_of_its_oxygens_on_Hf": 0.42}, "Ta": {"effective_coordination_number": 4.75, "oxygen_bond_angstrom": 1.911, "share_of_its_oxygens_on_Si": 0.26, "share_of_its_oxygens_on_Hf": 0.68}}, "Si_O_Si_bridges": 43, "oxygens_on_one_Si": 10, "O_O_bonds": 0}, "structure_from_the_learned_potentials": {"cell_angstrom": [10.5, 10.5, 29.0], "elements": "Si Si O O O O Si Si O Si Si Si O O Si O O O O O Si Si Si O Si Si O O Si Si O Si O O O O O Si Si O O O O O O O O O O O Si O Si O O O Si O O O Si O O O O O O O O Si Si O O O O O Hf Hf Hf O O O Hf O O O O O Hf O Hf O Hf O O O O Hf O O Hf O Hf Hf Hf O O Hf Hf O Hf O O O O O Hf O O O O O Hf Hf Hf O Hf O Hf O O O O O O Hf O O O O O Hf O Hf Ta O Ta Li O Li O O O Ta O Ta O O O Li O Li O O", "tags": "11101110100010000010101010011111000100001110011001001010010111100110010111211111121212222121212112221222111211222212111221212112221111222222112111111111111111111111", "positions_angstrom": [[1.808, 0.643, 11.868], [8.191, 0.984, 9.371], [1.779, 5.683, 9.645], [2.651, 1.291, 7.388], [2.793, 1.454, 12.899], [8.983, 9.054, 12.279], [4.531, 6.631, 11.524], [8.625, 1.405, 6.279], [8.322, 6.739, 12.618], [2.862, 2.906, 7.319], [1.826, 6.92, 8.671], [10.411, 3.842, 6.229], [0.398, 1.281, 14.992], [6.499, 3.457, 7.552], [7.624, 4.631, 7.596], [4.256, 3.054, 6.397], [7.015, 5.874, 6.772], [8.949, 10.359, 5.856], [3.878, 6.984, 12.956], [7.37, 8.236, 5.73], [9.353, 0.134, 12.037], [3.783, 0.12, 7.426], [2.81, 4.544, 10.072], [3.461, 9.398, 6.394], [7.674, 8.129, 12.016], [7.291, 8.768, 8.937], [8.755, 1.414, 7.922], [4.075, 5.256, 10.754], [3.972, 0.86, 13.883], [8.353, 3.81, 10.22], [8.285, 1.047, 12.778], [0.312, 2.792, 14.419], [2.096, 7.242, 5.525], [6.136, 8.044, 8.046], [7.091, 1.838, 5.792], [10.47, 2.963, 12.805], [9.135, 4.276, 7.142], [0.604, 6.722, 6.013], [6.324, 7.329, 6.583], [3.176, 3.6, 8.777], [1.268, 1.713, 10.762], [0.42, 0.113, 12.508], [7.624, 2.378, 9.986], [7.843, 4.937, 9.16], [9.776, 2.42, 5.647], [7.444, 8.1, 10.399], [1.752, 8.288, 9.521], [1.421, 3.504, 6.812], [3.222, 7.095, 7.848], [9.978, 3.622, 10.286], [3.409, 7.758, 6.37], [8.639, 8.682, 7.977], [7.292, 5.465, 12.575], [4.869, 7.239, 5.861], [4.229, 7.904, 10.53], [10.0, 7.893, 5.748], [8.78, 8.806, 6.329], [2.634, 9.962, 11.203], [7.026, 10.352, 9.184], [7.919, 4.264, 11.689], [0.618, 3.089, 11.312], [9.611, 3.458, 15.252], [1.962, 4.01, 11.374], [5.224, 0.85, 7.201], [3.758, 9.966, 8.887], [3.237, 8.588, 15.423], [6.08, 6.214, 11.792], [0.204, 5.249, 5.392], [0.657, 6.54, 7.63], [3.134, 9.013, 10.03], [5.748, 2.313, 6.68], [9.288, 0.392, 10.402], [8.996, 6.665, 19.148], [3.159, 0.664, 18.684], [7.896, 2.492, 23.603], [5.753, 9.558, 19.922], [6.334, 5.018, 15.801], [5.983, 4.175, 19.291], [5.119, 7.651, 19.414], [10.396, 4.13, 17.981], [5.56, 9.635, 15.595], [2.646, 5.997, 23.596], [1.862, 7.558, 19.07], [10.337, 2.495, 23.545], [6.499, 7.835, 17.972], [7.898, 5.991, 23.598], [2.639, 9.496, 23.6], [10.291, 7.748, 21.589], [9.042, 7.744, 23.175], [1.73, 3.578, 14.554], [6.455, 9.492, 22.075], [1.356, 2.578, 19.935], [9.043, 0.741, 23.177], [8.081, 6.064, 16.409], [7.568, 4.239, 21.786], [7.065, 3.014, 16.322], [2.528, 3.576, 17.509], [3.789, 0.743, 23.176], [5.042, 0.742, 21.591], [7.571, 0.74, 21.789], [2.587, 4.19, 19.377], [5.042, 7.741, 21.588], [3.79, 7.745, 23.172], [3.792, 4.244, 23.177], [9.009, 2.929, 17.108], [3.467, 6.166, 19.42], [10.078, 1.309, 17.85], [1.206, 5.997, 22.069], [1.505, 7.528, 15.509], [6.283, 6.025, 20.007], [6.456, 5.991, 22.074], [7.57, 7.743, 21.787], [5.042, 4.242, 21.592], [10.293, 0.743, 21.59], [4.193, 3.065, 19.479], [10.338, 5.996, 23.542], [6.412, 1.141, 15.794], [0.923, 7.256, 17.431], [4.692, 3.901, 15.145], [2.32, 7.748, 21.781], [2.321, 0.746, 21.784], [1.212, 9.388, 19.869], [6.455, 2.489, 22.076], [3.628, 10.116, 16.863], [1.203, 9.497, 22.07], [6.481, 2.272, 19.974], [5.031, 0.971, 19.503], [10.334, 9.497, 23.545], [1.206, 2.496, 22.072], [2.644, 2.496, 23.601], [5.421, 4.897, 17.59], [8.368, 0.79, 15.947], [3.482, 1.026, 15.432], [5.651, 6.821, 15.113], [5.08, 9.492, 23.543], [9.043, 4.241, 23.173], [5.086, 2.492, 23.549], [5.088, 5.996, 23.548], [7.891, 9.492, 23.608], [2.32, 4.245, 21.786], [1.056, 5.77, 19.932], [9.628, 4.851, 19.569], [10.292, 4.242, 21.587], [1.186, 0.715, 19.018], [3.009, 4.145, 15.815], [9.113, 9.054, 17.226], [10.162, 10.408, 16.171], [6.54, 0.284, 12.776], [0.072, 8.996, 15.036], [10.036, 7.74, 13.385], [5.531, 1.437, 13.946], [1.43, 10.211, 17.118], [3.573, 8.49, 18.312], [8.253, 7.442, 17.631], [8.008, 3.919, 18.74], [4.921, 8.333, 14.303], [7.101, 4.684, 13.931], [4.174, 9.875, 13.309], [5.41, 0.771, 17.504], [8.193, 2.925, 13.298], [6.448, 8.693, 12.919], [2.161, 5.729, 13.075], [2.8, 5.927, 15.833], [0.902, 6.656, 13.94]]}, "structure_after_r2SCAN": {"cell_angstrom": [10.5, 10.5, 29.0], "elements": "Si Si O O O O Si Si O Si Si Si O O Si O O O O O Si Si Si O Si Si O O Si Si O Si O O O O O Si Si O O O O O O O O O O O Si O Si O O O Si O O O Si O O O O O O O O Si Si O O O O O Hf Hf Hf O O O Hf O O O O O Hf O Hf O Hf O O O O Hf O O Hf O Hf Hf Hf O O Hf Hf O Hf O O O O O Hf O O O O O Hf Hf Hf O Hf O Hf O O O O O O Hf O O O O O Hf O Hf Ta O Ta Li O Li O O O Ta O Ta O O O Li O Li O O", "tags": "11101110100010000010101010011111000100001110011001001010010111100110010111211111121212222121212112221222111211222212111221212112221111222222112111111111111111111111", "positions_angstrom": [[1.787, 0.623, 11.849], [8.188, 0.985, 9.373], [1.783, 5.685, 9.646], [2.651, 1.291, 7.388], [2.769, 1.426, 12.885], [8.954, 9.02, 12.261], [4.511, 6.607, 11.497], [8.625, 1.405, 6.279], [8.272, 6.713, 12.647], [2.862, 2.906, 7.319], [1.826, 6.92, 8.671], [10.411, 3.842, 6.229], [0.305, 1.211, 14.964], [6.499, 3.457, 7.552], [7.624, 4.631, 7.596], [4.256, 3.054, 6.397], [7.015, 5.874, 6.772], [8.949, 10.359, 5.856], [3.823, 6.942, 12.912], [7.37, 8.236, 5.73], [9.33, 0.098, 12.019], [3.783, 0.12, 7.426], [2.792, 4.527, 10.075], [3.461, 9.398, 6.394], [7.638, 8.098, 12.012], [7.291, 8.768, 8.937], [8.755, 1.414, 7.922], [4.068, 5.229, 10.733], [3.933, 0.805, 13.868], [8.359, 3.803, 10.211], [8.251, 1.003, 12.754], [0.225, 2.725, 14.394], [2.096, 7.242, 5.525], [6.136, 8.044, 8.046], [7.091, 1.838, 5.792], [10.434, 2.898, 12.769], [9.135, 4.276, 7.142], [0.604, 6.722, 6.013], [6.324, 7.329, 6.583], [3.176, 3.6, 8.777], [1.264, 1.691, 10.735], [0.4, 0.077, 12.475], [7.616, 2.379, 9.976], [7.843, 4.937, 9.16], [9.776, 2.42, 5.647], [7.433, 8.076, 10.387], [1.738, 8.296, 9.498], [1.421, 3.504, 6.812], [3.222, 7.095, 7.848], [9.98, 3.598, 10.25], [3.409, 7.758, 6.37], [8.639, 8.682, 7.977], [7.256, 5.431, 12.567], [4.869, 7.239, 5.861], [4.214, 7.882, 10.504], [10.0, 7.893, 5.748], [8.78, 8.806, 6.329], [2.623, 9.948, 11.189], [7.026, 10.352, 9.184], [7.942, 4.266, 11.677], [0.601, 3.057, 11.294], [9.5, 3.383, 15.198], [1.933, 3.994, 11.366], [5.224, 0.85, 7.201], [3.758, 9.966, 8.887], [3.177, 8.508, 15.393], [6.06, 6.187, 11.767], [0.204, 5.249, 5.392], [0.657, 6.54, 7.63], [3.127, 9.004, 10.02], [5.748, 2.313, 6.68], [9.289, 0.376, 10.386], [8.896, 6.531, 19.102], [3.071, 0.547, 18.676], [7.769, 2.366, 23.57], [5.658, 9.43, 19.887], [6.244, 4.939, 15.758], [5.897, 4.058, 19.24], [5.034, 7.532, 19.372], [10.299, 4.005, 17.931], [5.522, 9.546, 15.563], [2.519, 5.871, 23.564], [1.776, 7.44, 19.055], [10.21, 2.369, 23.513], [6.433, 7.712, 17.941], [7.771, 5.865, 23.565], [2.512, 9.37, 23.567], [10.164, 7.622, 21.556], [8.915, 7.618, 23.143], [1.639, 3.506, 14.566], [6.328, 9.366, 22.042], [1.255, 2.466, 19.9], [8.916, 0.615, 23.145], [8.004, 5.955, 16.362], [7.442, 4.113, 21.753], [6.97, 2.934, 16.292], [2.442, 3.52, 17.492], [3.662, 0.617, 23.143], [4.915, 0.616, 21.558], [7.444, 0.614, 21.757], [2.506, 4.076, 19.374], [4.915, 7.615, 21.556], [3.663, 7.619, 23.14], [3.665, 4.118, 23.144], [8.924, 2.814, 17.06], [3.371, 6.048, 19.392], [10.002, 1.199, 17.82], [1.079, 5.871, 22.037], [1.435, 7.44, 15.483], [6.174, 5.896, 19.973], [6.329, 5.865, 22.042], [7.443, 7.617, 21.755], [4.915, 4.116, 21.56], [10.166, 0.617, 21.557], [4.115, 2.954, 19.42], [10.212, 5.87, 23.51], [6.334, 1.064, 15.794], [0.853, 7.155, 17.406], [4.613, 3.817, 15.095], [2.193, 7.621, 21.748], [2.194, 0.62, 21.751], [1.119, 9.268, 19.831], [6.328, 2.363, 22.043], [3.541, 10.022, 16.86], [1.076, 9.37, 22.038], [6.389, 2.147, 19.94], [4.947, 0.852, 19.478], [10.207, 9.37, 23.512], [1.079, 2.369, 22.04], [2.518, 2.37, 23.568], [5.326, 4.806, 17.544], [8.286, 0.714, 15.95], [3.439, 0.943, 15.418], [5.589, 6.733, 15.038], [4.954, 9.366, 23.51], [8.916, 4.114, 23.14], [4.96, 2.366, 23.516], [4.961, 5.87, 23.516], [7.764, 9.366, 23.575], [2.194, 4.119, 21.753], [0.946, 5.649, 19.891], [9.539, 4.716, 19.524], [10.165, 4.115, 21.554], [1.098, 0.602, 19.0], [2.944, 4.069, 15.8], [9.038, 8.945, 17.161], [10.09, 10.325, 16.148], [6.502, 0.219, 12.774], [0.032, 8.93, 14.997], [9.978, 7.706, 13.402], [5.492, 1.37, 13.932], [1.359, 10.132, 17.087], [3.484, 8.374, 18.277], [8.186, 7.327, 17.585], [7.918, 3.786, 18.7], [4.858, 8.28, 14.29], [7.01, 4.596, 13.883], [4.121, 9.819, 13.287], [5.328, 0.655, 17.488], [8.082, 2.872, 13.276], [6.399, 8.656, 12.896], [2.152, 5.716, 13.058], [2.746, 5.853, 15.78], [0.832, 6.578, 13.917]]}, "run_times": ["melt and quench of 2 cells with the learned potential PET-MAD, 64 runs (164 atoms): 1,994 to 6,087 s each on 4 vCPUs (AMD EPYC, Intel Xeon).", "r²SCAN relaxation, 128 runs (164 atoms): 133 to 857 s each on 16 vCPUs (AMD EPYC, Intel Xeon).", "HSE06 single point, 4 runs (164 atoms): 592 to 781 s each on 16 vCPUs (AMD EPYC, Intel Xeon)."]}